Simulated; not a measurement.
{"formula": "C26H36Br2N4O6", "space_group": "P-1", "property": "relaxed structure and formation energy", "method": {"name": "r²SCAN+rVV10", "program": "dft", "known_error": "On molecular and organic crystals with hydrogen in our tests, none with a Hubbard U, it put 14 formation energies 0.1 eV per atom below their measured enthalpies, and made volumes 5% too small, on average. Its competing phases and elements may have used any of our builds. Put on one zero, their energies agreed within 0.13 meV per atom in nine of ten, but about one magnetic run in fifty ended in another state."}, "notes": ["The hull is built from a list of measured and predicted phases of these elements, in the same method. Most of those were relaxed by a learned potential and then loosely by DFT, which in a few left the potential's cell as it was.", "The formation energy leaves out zero-point energy, which matters with so much hydrogen, and in our tests those of compounds rich in N–H bonds lay 0.06 to 0.19 eV per atom below their measured enthalpies.", "The cohesive energy is relative to free atoms, and not to free molecules.", "An organic compound can lie far above the hull and still keep, since its bonds change only over high barriers.", "The groups are judged by their atoms' distances, and leave out bonds to metals.", "A label such as C1 counts that element's sites, in the structure's order.", "The formation energy is relative to graphite, H₂ molecules, O₂ molecules, N₂ molecules and solid Br₂.", "Our list of phases has no other structure of this formula, so none was compared.", "In a crystal of molecules, the gap in r²SCAN+rVV10 was typically 35 to 45% narrower than by G₀W₀ in our tests."], "values": {"formation_energy_eV_per_atom": -0.277, "energy_above_hull_meV_per_atom": 165, "cohesive_energy_eV_per_atom": 4.65, "band_gap_eV": 3.26, "gap_is_direct": false, "least_direct_gap_eV": 3.32, "density_g_per_cm3": 1.65, "volume_Å3_per_atom": 8.97, "magnetic_order": "none", "covalent_groups_of_non_metals_per_formula_unit": {"C10H18O4": 1, "C8H9BrN2O": 2}, "dimensions_of_bonding": 0, "is_polar": false, "nearest_neighbours_Å": {"H–O": 1.02, "H–N": 1.03, "C–H": 1.08, "C–O": 1.22, "C–N": 1.33, "C–C": 1.38, "C–Br": 1.89}, "neighbours": {"C1, C4, C5, C9 and C10": "2 H at 1.09 to 1.10 Å (104 to 106° apart) and 2 C at 1.50 to 1.52 Å (C–C–C 111 to 114°)", "C2": "2 N at 1.35 and 1.38 Å and 1 C at 1.40 Å", "C3 and C6": "1 H at 1.08 Å and 2 C at 1.38 to 1.40 Å (C–C–C 119°)", "C7": "2 C at 1.38 and 1.39 Å (119° apart) and 1 Br at 1.89 Å", "C8": "1 O at 1.22 Å, 1 N at 1.37 Å and 1 C at 1.51 Å", "C11": "1 H at 1.09 Å, 1 N at 1.33 Å and 1 C at 1.38 Å (N–C–C 122°)", "C12": "3 H at 1.09 Å and 1 C at 1.51 Å", "C13": "2 O at 1.23 and 1.32 Å (122° apart) and 1 C at 1.50 Å", "H1, H2, H3, H4, H5, H7, H8, H9, H10, H11, H12, H13, H14, H15, H17 and H18": "1 C at 1.08 to 1.10 Å", "H6": "1 N at 1.03 Å, facing 1 O at 1.77 Å (N–H···O 168°)", "H16": "1 O at 1.02 Å, facing 1 N at 1.69 Å (O–H···N 174°)", "O1": "1 H at 1.02 Å and 1 C at 1.32 Å", "O2 and O3": "1 C at 1.22 to 1.23 Å", "N1": "1 H at 1.03 Å and 2 C at 1.37 and 1.38 Å (C–N–C 129°)", "N2": "2 C at 1.33 and 1.35 Å (119° apart)", "Br": "1 C at 1.89 Å"}, "lowest_mixture_of_other_formulas": [{"formula": "C", "share_of_atoms": 0.318}, {"formula": "NH3·H2O", "space_group": "Pbca", "share_of_atoms": 0.189, "formation_energy_eV_per_atom": -0.675}, {"formula": "CH4", "space_group": "I-43m", "share_of_atoms": 0.169, "formation_energy_eV_per_atom": -0.258, "structure_is_from": "the Materials Project"}, {"formula": "H2O", "space_group": "R-3", "share_of_atoms": 0.162, "formation_energy_eV_per_atom": -1.067, "structure_is_from": "the Materials Project"}, {"formula": "NH4Br", "space_group": "P-43m", "share_of_atoms": 0.162, "formation_energy_eV_per_atom": -0.6, "structure_is_from": "the Materials Project"}], "energy_above_that_mixture_meV_per_atom": 165}, "structure": {"cell": {"a": 5.118, "b": 11.422, "c": 12.173, "alpha": 70.33, "beta": 82.39, "gamma": 88.24}, "sites": [["C", "2i", 0.0338, 0.3331, 0.4888], ["C", "2i", 0.0486, 0.0496, 0.8236], ["C", "2i", 0.0895, 0.7691, 0.1291], ["C", "2i", 0.112, 0.4641, 0.4793], ["C", "2i", 0.1236, 0.2818, 0.1295], ["C", "2i", 0.137, 0.8912, 0.1185], ["C", "2i", 0.1408, 0.2898, 0.804], ["C", "2i", 0.178, 0.155, 0.1181], ["C", "2i", 0.1941, 0.1384, 0.4443], ["C", "2i", 0.2616, 0.2686, 0.4401], ["C", "2i", 0.3141, 0.226, 0.7482], ["C", "2i", 0.3705, 0.3612, 0.1036], ["C", "2i", 0.4054, 0.0867, 0.3767], ["H", "2i", 0.0161, 0.6727, 0.9324], ["H", "2i", 0.0343, 0.7216, 0.4191], ["H", "2i", 0.0087, 0.1366, 0.4091], ["H", "2i", 0.018, 0.2707, 0.2167], ["H", "2i", 0.1337, 0.6625, 0.56], ["H", "2i", 0.1772, 0.8993, 0.7797], ["H", "2i", 0.1599, 0.0738, 0.5348], ["H", "2i", 0.1882, 0.5156, 0.3873], ["H", "2i", 0.2317, 0.7226, 0.0845], ["H", "2i", 0.2764, 0.4594, 0.5301], ["H", "2i", 0.3127, 0.9398, 0.0664], ["H", "2i", 0.3266, 0.3258, 0.3488], ["H", "2i", 0.3203, 0.4516, 0.1116], ["H", "2i", 0.4315, 0.2645, 0.4873], ["H", "2i", 0.4658, 0.376, 0.0146], ["H", "2i", 0.5009, 0.9498, 0.322], ["H", "2i", 0.4946, 0.2697, 0.6945], ["H", "2i", 0.5104, 0.317, 0.1648], ["O", "2i", 0.3515, 0.9758, 0.3731], ["O", "2i", 0.3818, 0.1313, 0.0654], ["O", "2i", 0.3886, 0.8565, 0.6725], ["N", "2i", 0.0265, 0.9278, 0.829], ["N", "2i", 0.2682, 0.1087, 0.7572], ["Br", "2i", 0.2243, 0.455, 0.7901]], "relaxed_in": "r²SCAN+rVV10", "before_relaxation": {"source": "a measured one from the Crystallography Open Database", "space_group": "P-1", "cell": {"a": 5.185, "b": 11.466, "c": 12.487, "alpha": 71.29, "beta": 81.2, "gamma": 88.59}, "sites": [["C", "2i", 0.0376, 0.3351, 0.487], ["C", "2i", 0.0482, 0.0516, 0.823], ["C", "2i", 0.0873, 0.7679, 0.1315], ["C", "2i", 0.1117, 0.4656, 0.4781], ["C", "2i", 0.1224, 0.2789, 0.1264], ["C", "2i", 0.1355, 0.8891, 0.1199], ["C", "2i", 0.1406, 0.2901, 0.8021], ["C", "2i", 0.1759, 0.153, 0.1154], ["C", "2i", 0.1958, 0.1431, 0.4407], ["C", "2i", 0.2624, 0.2728, 0.4363], ["C", "2i", 0.3114, 0.226, 0.7477], ["C", "2i", 0.367, 0.3594, 0.0973], ["C", "2i", 0.4066, 0.0911, 0.3742], ["H", "2i", 0.0032, 0.6797, 0.9251], ["H", "2i", 0.0164, 0.7134, 0.4316], ["H", "2i", 0.0311, 0.1437, 0.4096], ["H", "2i", 0.0406, 0.2695, 0.2059], ["H", "2i", 0.113, 0.6628, 0.5537], ["H", "2i", 0.145, 0.9059, 0.7911], ["H", "2i", 0.1672, 0.0891, 0.5215], ["H", "2i", 0.1761, 0.5121, 0.397], ["H", "2i", 0.2091, 0.7245, 0.0944], ["H", "2i", 0.2566, 0.4625, 0.5221], ["H", "2i", 0.2898, 0.9314, 0.0742], ["H", "2i", 0.3188, 0.3231, 0.3555], ["H", "2i", 0.3217, 0.4397, 0.106], ["H", "2i", 0.4112, 0.2698, 0.4781], ["H", "2i", 0.4466, 0.3708, 0.0181], ["H", "2i", 0.463, 0.96, 0.335], ["H", "2i", 0.4672, 0.2666, 0.702], ["H", "2i", 0.4909, 0.3197, 0.149], ["O", "2i", 0.3534, 0.9795, 0.3742], ["O", "2i", 0.374, 0.1293, 0.0623], ["O", "2i", 0.3928, 0.8529, 0.6762], ["N", "2i", 0.0248, 0.93, 0.8292], ["N", "2i", 0.2662, 0.1089, 0.7569], ["Br", "2i", 0.2229, 0.4544, 0.7862]]}}, "measured": ["Measured at 120 K: a = 5.185 Å, b = 11.466 Å, c = 12.487 Å, α = 71.29°, β = 81.20° and γ = 88.59° (CrystEngComm, 2010; COD 7212762). The relaxed volume is 4.4% smaller. In the measured cell, the relaxed fractional coordinates put every atom but H within 0.10 Å of its measured place, and every H within 0.29 Å. A measured place of H is often rough, above all where it was found with X-rays, which hardly see H and put it too near the atom that it is bonded to."], "notes_on_the_results": {"notes": ["DFT reaches this structure both by itself and after a learned potential has taken the relaxation's first steps. No distortion of lower symmetry was looked for, except any that an order of spins or orbitals brings, so the crystal may be unstable against one.", "The strongest bonds, judged by their lengths, form separate C₁₀H₁₈O₄ and C₈H₉ON₂Br groups, and the shortest contact between those is H–N at 1.69 Å. Between atoms other than H it is O–N at 2.71 Å.", "No moments survive from a start with parallel spins.", "The band gap is indirect, from the zone-boundary point k = (0.5, −0.5, 0) to the zone-boundary point k = (0, 0.5, 0). The least direct gap lies at the zone-boundary point k = (0, 0.5, 0). Here k is in the reciprocal axes of the conventional cell."]}, "run_times": {"relaxation_and_ground_state": ["The learned potential PET-MAD, first guess at the structure, which DFT may not use (74 atoms): 52 s on 4 vCPUs (AMD EPYC).", "r²SCAN+rVV10 single point, 2 runs (74 atoms, 16 k-points, spin-polarised): 24 to 30 s each on 16 vCPUs (Intel Xeon).", "r²SCAN+rVV10 relaxation, 5 runs (74 atoms): from 25 s (12 k-points, 5 steps) to 56 s (16 k-points, 13 steps) on 16 vCPUs (Intel Xeon), summing to 3.2 min.", "r²SCAN+rVV10 single point with band energies, 2 runs (74 atoms, 16 k-points): 34 s (bands at 53 k-points) and 65 s (bands at 86 k-points) on 16 vCPUs (Intel Xeon).", "Together these used 96 vCPU-minutes."]}}